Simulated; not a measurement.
{"film": "amorphous In–Ga–Zn oxide (In:Ga:Zn = 1:3:6)", "defect": "one H in an oxygen vacancy", "method": "Plane-wave PAW DFT in VASP 6.6.1, with the potentials In_d, Ga_d_GW, Zn, O and H, at 450 eV, in a periodic amorphous cell of about 72 metal atoms, made self-consistent at the one k-point (¼, ¼, ¼). Each run begins with a rough one in PBEsol, which in a charged cell gives a BRMIX warning, as it starts from neutral atoms. Every run is a single point at a structure that r²SCAN relaxed in our DFT code, in a cell that a learned potential had quenched. A defect's structure is a minimum from a search about one site. It needn't be the lowest there, nor its charge the stable one. The cell has one defect for about 100 O, and a uniform background cancels any charge. Its O are matched to the perfect film's by the least movement, which also names any vacant site, and a distance from the defect is from the nearest of that site and its H. r²SCAN and LAK are meta-GGAs, and HSE06 is a screened hybrid. A quadrupole coupling, as NMR sees it, is C_Q = eQV_zz/h, where V_zz is the largest principal value in size of the electric field gradient at the nucleus, with the atoms at rest and no spin. η is that tensor's asymmetry, from 0 to 1, and near 1 the sign of C_Q means little. Q is 2.85783 for ²H, −25.58 for ¹⁷O, 772 for ¹¹⁵In, 107 for ⁷¹Ga and 122 for ⁶⁷Zn, in mb (Pyykkö, Mol. Phys. 116, 1328, 2018), the last good to 8%. The cores are frozen, so their polarisation is left out. The atoms described are any H, any hydroxyl's O, the nearest metal to any H on metal and, where electrons are trapped, the nearby metal or pair of metals whose spheres gain most s electrons in r²SCAN. Beside an H, those must also match the metals that hold the electrons in our DFT code. If that leaves no O or no metal, the most changed one is added, which is that within 4 Å whose 1s level the defect moves most, up or down. In, Ga and Zn count as bonded to O within 2.65, 2.35 and 2.5 Å, and to H within 2.45, 2.2 and 2.25, and H to O within 1.3.", "film's_making": "The film is modelled by 8 cubic, periodic and stoichiometric cells of 154 atoms, with no surface and no hydrogen of their own. A learned potential cooled each from a melt, at 10 K/ps from 1,900 to 700 K, at no pressure. r²SCAN relaxed the cells to zero pressure, though a cube keeps a shear stress of about 1 GPa, and aged them: it put a vacancy (neutral, and +2) or a proton at each O, or a hydride beside each metal atom, relaxed, undid that and relaxed again, and kept any form that was over 0.04 eV lower with no O–O or metal–metal bond. A wider search can still find lower ones. A sputtered or ALD film isn't made so, and its structure may differ.", "known_errors": "Against PySCF's r²SCAN with all electrons in 11 small molecules, the gradients at In, Ga and Zn were on average 10 to 12% too small with the usual potentials, and 2 to 4% with semicore ones, which free the next s and p shells. With either they were about 4% too small at O, and 3% too large at H. In four cells of amorphous InGaZnO₄, semicore potentials raised In's by 10%, Ga's by 9% and Zn's by 4%. No value here is corrected for that. In five defects' cells with the usual potentials, a cutoff of 600 eV or four k-points moved an element's in r²SCAN by under 1% on average. No larger cell was tried, and no second code has repeated a film.", "lab_check": "Against seven measured couplings of Zn, Ga and O in crystalline oxides and hydroxides, r²SCAN's median miss was 20%, which misses our bar of 15%, LAK's 20% and HSE06's 18%. r²SCAN's were 20 to 26% too small at three Ga, 43% at the one Zn, and up to 17% too large at three O. With semicore potentials, which we tried afterwards, its median miss was 18%. We found none at In or H, or in a film.", "series": "Quadrupole couplings: single H atoms in oxygen vacancies in amorphous In–Ga–Zn oxide (In:Ga:Zn = 1:3:6)", "cell": {"name": "cell 8, site 103", "atoms_with_no_defect": "In7 Ga21 Zn42 O84", "side_Å": 12.48, "film's_density_g/cm³": 5.44}, "charge": "+1", "hydrogen_is": "H on metal", "metals_about_the_vacant_site_in_the_perfect_film": "Ga2Zn", "atoms_within_4_Å_of_the_defect_or_described_below,_by_their_numbers_in_this_cell,_xyz_in_Å": "the vacant site: 0.33 0.11 0.06; H 153: 0.00 0.00 0.00; Ga 16: -0.22 -1.35 0.98; Ga 19: -0.36 0.15 -1.64; O 151: 0.14 1.72 2.02; Zn 40: 1.91 1.58 1.52; O 77: 1.19 0.72 -2.42; O 115: 1.41 -2.02 1.39; O 133: -1.91 1.17 -1.77; O 82: -0.85 -1.47 -2.29; O 120: -1.27 -2.59 0.23; O 102: -0.96 -0.98 2.58; Zn 53: -1.66 2.28 1.36; O 86: 2.31 2.58 -0.13; Ga 26: 2.51 1.83 -1.83; O 100: -3.01 1.00 1.19; Ga 10: 3.06 -1.29 1.89; O 129: 2.99 0.44 2.48; O 113: -1.00 3.59 0.09; Ga 24: -2.21 -2.68 -1.37; Zn 33: -3.56 1.28 -0.63", "nuclei": [{"nucleus": "²H of atom 153", "is": "an H on metal", "neighbours_(and_how_many_O_each_metal_has)": "Ga at 1.68 Å (3 O), Ga at 1.69 Å (3 O); nearest O at 2.66 and 2.79 Å", "C_Q_MHz": {"r²SCAN": 0.078, "LAK": 0.081, "HSE06": 0.08}, "η": {"r²SCAN": 0.33, "LAK": 0.33, "HSE06": 0.33}}, {"nucleus": "¹⁷O of atom 77", "is": "the most changed O within 4 Å", "neighbours_(and_how_many_O_each_metal_has)": "Ga at 1.82 Å (4 O), Ga at 1.83 Å (3 O), Zn at 2.08 Å (4 O)", "from_the_defect_Å": 2.69, "in_the_perfect_film": "Ga at 1.82 Å (4 O), Ga at 1.84 Å (4 O), Zn at 2.02 Å (4 O)", "moved_from_there_Å": 0.17, "in_the_perfect_film_in_r²SCAN": {"C_Q_MHz": 5.78, "η": 0.55}, "C_Q_MHz": {"r²SCAN": 5.9, "LAK": 5.47, "HSE06": 6.11}, "η": {"r²SCAN": 0.57, "LAK": 0.57, "HSE06": 0.59}}, {"nucleus": "⁷¹Ga of atom 16", "is": "the nearest metal to an H on metal", "neighbours": "O at 1.80, 1.80 and 1.80 Å; H at 1.68 Å; nearest metal Ga at 3.03 Å", "from_the_defect_Å": 1.68, "in_the_perfect_film": "O at 1.81, 1.82, 1.83 and 1.83 Å; nearest metal Ga at 3.08 Å", "moved_from_there_Å": 0.09, "in_the_perfect_film_in_r²SCAN": {"C_Q_MHz": -5.0, "η": 0.53}, "C_Q_MHz": {"r²SCAN": 18.3, "LAK": 18.3, "HSE06": 19.3}, "η": {"r²SCAN": 0.25, "LAK": 0.24, "HSE06": 0.24}}], "other_atoms_within_4_Å": {"columns": "the atom (and its neighbours), its distance from the defect in Å, C_Q in MHz in the perfect film in r²SCAN, the same here in r²SCAN, LAK and HSE06, and η here in r²SCAN", "rows": ["Ga 19 (3 O and 1 H, was 4 O) 1.69 -9.4 18.0 18.0 19.2 0.31", "O 151 (GaZn2) 2.54 -3.12 4.19 3.94 4.38 0.69", "Zn 40 (3 O, was 4 O) 2.60 -18.4 55.7 56.5 56.1 0.38", "O 115 (Ga2Zn) 2.73 4.26 4.94 4.60 5.12 0.27", "O 133 (GaZn3) 2.86 3.54 -3.59 -3.42 -3.75 0.96", "O 82 (InGa2Zn) 2.86 -4.02 -4.32 -4.05 -4.53 0.90", "O 120 (Ga2Zn) 2.90 4.93 5.07 4.68 5.30 0.57", "O 102 (InGaZn) 2.93 4.36 4.71 4.42 4.93 0.38", "Zn 53 (4 O) 3.13 34.3 -27.5 -27.7 -28.8 0.85", "O 86 (Ga2Zn2) 3.17 2.50 2.30 2.16 2.42 0.62", "Ga 26 (4 O) 3.36 10.6 10.0 10.0 10.4 0.19", "O 100 (Zn3) 3.39 4.34 4.11 3.88 4.17 0.41", "Ga 10 (4 O) 3.57 18.0 18.2 18.1 18.8 0.53", "O 129 (GaZn2) 3.61 4.23 4.27 3.92 4.48 0.12", "O 113 (Zn4) 3.72 1.32 1.32 1.29 1.31 0.73", "Ga 24 (5 O) 3.74 -18.7 -17.2 -17.3 -17.9 0.40", "Zn 33 (4 O) 3.83 12.6 12.0 12.2 12.2 0.89"]}, "run_times": ["r²SCAN ground state, with core levels and field gradients, in VASP, 2 runs (154 atoms): 397 to 494 s each on 16 vCPUs (AMD EPYC).", "LAK ground state, with core levels and field gradients, in VASP (154 atoms): 676 s on 16 vCPUs (Intel Xeon).", "HSE06 ground state, with core levels and field gradients, in VASP (154 atoms): 2,105 s on 16 vCPUs (AMD EPYC)."]}